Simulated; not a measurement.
{"formula": "HfO2", "space_group": "P2_1/c", "property": "point defect", "of": {"defect": "Mn on Hf's site"}, "method": {"name": "r²SCAN supercell at one k-point, searched from several starting structures in PBEsol, relaxed in VASP, given its energies by single points in our DFT code, corrected for its size, and set against HSE06's band edges", "program": "VASP 6.6.1 for the supercells' structures, with our DFT code for their energies, our DFT code for the band edges and the permittivity, and pydefect 0.10.1 for the correction", "known_error": "Twenty-nine levels of Ti to Cu, nearly all in tetrahedral semiconductors, were 0.2 eV from measured ones on average, but both in gaps of over 3.5 eV were 0.8 too high; formation energies were 0.5 eV off for Schottky and Frenkel pairs, nearly all in halides, and a like calculation of neutral oxygen vacancies was 0.8 eV off. All those tests but the oxygen vacancies' had VASP's energies for the supercells, and not our DFT code's. The cells weren't relaxed again in our DFT code, which would usually change the energies only slightly."}, "notes": ["Charges from +3 to −3 were calculated, in a supercell of 72 atoms whose images lie 9.5 Å apart. There, at one mean-value k-point, away from Γ, VASP relaxed 74 defect structures with PBEsol, and then, with r²SCAN, the best at each charge that the defect held. A relaxation stops, often at its first step in the second functional, once it is predicted to gain under 4 meV more in the first or 8 meV in the second, and that gain is counted. One that runs out of steps may have up to 50 meV left. The size correction (after Kumagai and Oba) uses a static permittivity of 15 to 20 by axis.", "Where Mn has a partly filled d or f shell, its levels are less sure, since r²SCAN misplaces such a shell.", "O₂ is taken as no richer than at 1000 K and 1 bar, and all else is at 0 K.", "The remaining notes are on the crystal's structure and ground state.", "The gap in r²SCAN is typically 20 to 30% too narrow, by our tests."], "caution": "Some of these results are doubtful; see the notes after them.", "structure": {"cell": {"a": 5.115, "b": 5.181, "c": 5.296, "beta": 99.48}, "sites": [["Hf", "4e", 0.2238, 0.0419, 0.2918], ["O", "4e", 0.0519, 0.7424, 0.5216], ["O", "4e", 0.4302, 0.1667, 0.6556]], "relaxed_in": "r²SCAN", "starting_structure": "a measured one from the Crystallography Open Database"}, "values": {"host_band_gap_eV": 5.69, "stable_charges": null, "transition_levels": [{"charges": "+3/+2", "above_valence_band_eV": null, "below_conduction_band_eV": null}], "formation_energy_with_fermi_level_at_valence_band_top_eV": {"+3": 0.69, "+2": null}, "formation_energy_with_fermi_level_in_mid_gap_eV": null, "growth_for_these_energies": {"favours_the_defect": "most", "chemical_potentials_from_elements_at_0_K_eV": {"Mn": -3.83, "Hf": -9.21}, "in_equilibrium_with": ["solid MnO₂ from the Materials Project"]}}, "ground_state": {"method": "r²SCAN", "program": "our DFT code", "energy_above_hull_meV_per_atom": 0, "magnetic_order": "none"}, "notes_on_the_results": {"notes": ["Aligned by the mean electrostatic potential, HSE06's valence-band top lies 0.69 eV below r²SCAN's, and its conduction-band bottom 0.45 eV above r²SCAN's, whose gap is 4.55 eV with the supercell's settings. These values leave out spin–orbit coupling, which hardly changes the ground state's gap. Unless it is said below, a deep level stays put while those edges move, so its depth changes by that edge's shift.", "The formation energies and levels are from single points in our DFT code with r²SCAN, at the same k-point, on the structures that VASP relaxed: the perfect cell's and the defect's at charges of +3, 0, −1, −2 and −3. The elements' energies are our DFT code's too, as the chemical potentials are. The structures, the spins, the orbitals that decide which states count and the relaxation that follows a capture are VASP's. So are r²SCAN's own gap and band edges above. Any other structure's energy is VASP's, plus the two codes' difference at the nearest of those charges.", "With r²SCAN, VASP also ran the states that are stable or nearly so in a larger supercell, of 144 atoms whose images lie 12.4 Å apart, but not every run there finished and came to rest. So they all keep the first cell's energies.", "The level (+3/+2) isn't settled: at a charge of +2, its electron might trap itself in so polar a crystal, and no distortion that would trap it was calculated.", "At a charge of +3, it has 6 O at 1.68 to 2.24 Å, where Hf had 7 O at 2.04 to 2.25 Å, and lies 0.3 Å off the site, and one O atom has moved 0.8 Å towards the defect's site. At a charge of 0, with three unpaired electrons and 94% of the atoms' spin on one Mn, it has 6 O at 1.84 to 2.17 Å, where Hf had 7 O at 2.04 to 2.25 Å, and lies 0.3 Å off the site. At a charge of −1, with four unpaired electrons and 95% of the atoms' spin on one Mn, it has 6 O at 1.87 to 2.26 Å, where Hf had 7 O at 2.04 to 2.25 Å, and lies 0.3 Å off the site. At a charge of −2, with five unpaired electrons and 95% of the atoms' spin on one Mn, it has 7 O at 2.07 to 2.46 Å, where Hf had 7 O at 2.04 to 2.25 Å.", "The following capture's numbers are only for information, and aren't settled, since the energy of one of its two charges isn't. At a charge of −2 the defect can capture a hole from the valence-band top, which frees 3.10 eV. The atoms then move, by 2.7 amu^½ Å in mass-weighted distance, and give 1.09 eV to phonons, so the emission peaks at 2.01 eV. Of that relaxation, 0.32 eV is the correction for the cell's size, mostly for the ions' polarisation beyond it. The motion and its forces are only those within the cell. By the forces that set off that motion, the phonons' mean energy is 56 meV, and so the Huang–Rhys factor is 19. That makes the band 0.58 eV wide at half its height in the cold, and 0.65 eV at 300 K. The two states' parabolas cross 0.92 eV up, which is the classical barrier to capture without light. Any error in HSE06's gap passes into these energies.", "These further numbers aren't settled. States at a charge of +2 and +1 aren't counted, since some of the charge is in a band. If they are counted, then by r²SCAN's own states, at +3, +2, +1, 0, −1, −2 and −3, (+3/+2) lies 0.03 eV inside the valence band, (+2/0) lies 0.29 eV above the valence-band top and the metastable (+2/+1) lies 0.64 eV above the valence-band top. A carrier in a wide orbital is counted from its band edge there, and moves with it from r²SCAN to HSE06. The energy of so spread a hole depends on the cell. At its one k-point, the perfect crystal's highest filled level lies 0.07 eV below the valence-band top.", "Whether a charge more negative than +2 is stable isn't known, since that turns on an energy that this method can't give.", "These numbers aren't settled, and are only for information. The charges that came out stable are +3, 0, −1 and −2. With the Fermi level at the valence-band top, the formation energy came out at 6.12 eV or less at a charge of +2, 1.23 eV at 0, 3.65 eV at −1, 6.75 eV at −2 and 14.70 eV at −3. A bound isn't a run's energy, but that of the next charge with a weakly bound carrier added. Counted from the valence-band top, the runs put the level (+3/0) at 0.18 eV, the level (0/−1) at 2.42 eV and the level (−1/−2) at 3.10 eV. In mid-gap the formation energy came out at 0.81 eV.", "Only the nearest neighbours are listed, so longer bonds may be left out. HSE06 often makes so wide a gap too narrow, by a few tenths of an eV or, in the widest, by over 2 eV, so levels may lie further from one edge or both than is given, and one just inside the true gap may be missed. The edges' error also passes into the formation energies of charged states, and of those with a shallow or localised carrier."]}, "run_times": {"this_property": ["Our DFT code, r²SCAN single point, 7 runs: from 15 s (12 atoms, 72 k-points) to 3.9 min (72 atoms, 1 k-point, spin-polarised, charged cell) on 4 vCPUs (Intel Xeon), summing to 12 min.", "Our DFT code, HSE06 single point with band energies (12 atoms, 40 k-points, bands at 5 k-points): 63 s on 16 vCPUs (Intel Xeon).", "Our DFT code, r²SCAN single point with band energies (12 atoms, 126 k-points, bands at 4 k-points): 15 s on 4 vCPUs (Intel Xeon).", "Our DFT code, r²SCAN DFPT Γ-point phonons, permittivity and Born charges with their ground state (12 atoms, 72 k-points, further k-points of its own for the field's response): 29 s on 16 vCPUs (Intel Xeon).", "pydefect, finite-size charge corrections, 78 runs: 2 to 4 s each on 4 vCPUs, summing to 2.9 min.", "Its runs, timed or not, include those on the perfect crystal, and any on an element, but not those behind its hull of competing phases."]}}